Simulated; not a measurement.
{"formula": "Mn2SnS6", "space_group": "C2/m", "property": "Bader charges", "method": {"name": "r²SCAN+rVV10, with Bader's analysis of the density", "program": "our DFT code", "known_error": "In our tests on over 100 crystals, our DFT code's and VASP's mean charges of an element differed by 0.01 e in the median, and by about 0.3 e at most, in perchlorates, where our DFT code's match a calculation with all the electrons."}, "notes": ["Sites are numbered by element in the order of the structure's list, and are given only where an element's atoms differ by 0.05 e or more.", "A Bader charge is not an oxidation state: in a salt it's usually smaller, and in an alloy it also counts how the atoms share the space.", "Our own script averages the atoms' charges, and gives any maximum of the density on a bond between two like atoms of a non-metal or metalloid to those atoms.", "The values leave out spin–orbit coupling.", "The remaining notes are on the crystal's structure and ground state.", "Without a U, the gap in r²SCAN+rVV10 of a compound with moments on an open d shell can be several times too narrow.", "r²SCAN+rVV10 can choose the wrong magnetic order, or give one to a crystal that really has none."], "caution": "The crystal's structure or ground state is in some doubt; see the notes after the results.", "values": {"mean_charges_e": {"Mn": 1.35, "Sn": 1.7, "S": -0.73}, "charges_of_unlike_sites_e": {"S1": -0.65, "S2": -0.75, "S3": -0.8}, "mean_basin_volumes_Å3": {"Mn": 9.1, "Sn": 13.9, "S": 24.5}}, "structure": {"cell": {"a": 13.09, "b": 3.481, "c": 8.176, "beta": 105.53}, "sites": [["Mn", "4i", 0.3286, 0, 0.6633], ["Sn", "2a", 0, 0, 0], ["S", "4i", 0.1499, 0, 0.5193], ["S", "4i", 0.1981, 0, 0.1547], ["S", "4i", 0.5156, 0, 0.784]], "relaxed_in": "r²SCAN+rVV10", "starting_structure": "a calculated one from the Alexandria database"}, "ground_state": {"method": "r²SCAN+rVV10", "program": "our DFT code", "energy_above_hull_meV_per_atom": 28, "magnetic_order": "antiferromagnetic"}, "notes_on_the_results": {"notes": ["The remaining notes are on the crystal's structure and ground state.", "The crystal's relaxation moved far from the starting structure."]}, "run_times": {"this_property": ["Our DFT code, r²SCAN+rVV10 single point with Bader charges (18 atoms, 144 k-points, spin-polarised): 65 s on 16 vCPUs (AMD EPYC)."]}}